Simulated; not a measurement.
{"formula": "TaNb3C2As2", "space_group": "P3m1", "property": "optical response and colour of a metal", "method": {"name": "r²SCAN", "program": "dft", "known_error": "In our tests on 21 metals, its reflectance near 633 nm missed the measured one by 4 percentage points in the median, but by 19 to 28 in copper, TiN and AuAl₂, and in an earlier test by 38 in VN."}, "notes": ["The spectrum is that of independent particles, without local fields or spin–orbit coupling. The free electrons' damping isn't calculated, but taken as 0.1 eV. The transitions between bands are smeared by 0.1 eV, and their lifetimes, which would smooth peaks and dips, are left out.", "A reflectance is a flat surface's at normal incidence, and the colour is that of its mirror reflection in daylight. They and ε are means over polarisations. The film is free-standing and has that mean ε, and the sunlight is AM1.5G. The sphere is far smaller than the wavelength, and a value for a range is a mean over photon energy.", "The lowest plasmon is taken as the first energy at which ε₁ rises through zero with an ε₂ under 2, or under 5 if that zero is sharp. The strongest peak of energy loss can lie far higher. Over 8 eV ε₁ often grazes zero, so the plasmon can be many eV wide, and another zero could have counted. Its energy hasn't been tested against measurement."], "values": {"unscreened_plasma_energy_of_free_electrons_eV": 5.11, "least_unscreened_plasma_energy_over_polarisations_eV": 4.92, "polarisation_of_plasmon_and_onset": "along c", "lowest_plasmon_eV": 21.4, "interband_onset_eV": null, "reflectance_percent": {"450 nm": 45, "550 nm": 52, "633 nm": 56, "650 nm": 56}, "permittivity_at_633_nm": {"ε1": -1.2, "ε2": 23}, "interband_ε2": {"0.5 eV": 16, "0.75 eV": 24, "1 eV": 40, "1.25 eV": 35, "1.5 eV": 29, "2 eV": 21, "3 eV": 15, "5 eV": 11}, "plasmonic_quality_−ε1/ε2_at_633_nm": 0.05, "colour_CIELAB": {"L*": 77, "a*": 1, "b*": 7, "C*": 7}, "sunlight_absorbed_by_an_opaque_piece_percent": 43, "daylight_through_a_10_nm_film_percent": 24, "width_of_hyperbolic_range_eV": 0.0, "absorption_of_a_small_sphere_in_water_um2_per_um3": {"400 to 700 nm": 14, "700 to 1350 nm": 4.8}, "mean_interband_ε2_from_800_to_2500_nm": 30}, "structure": {"cell": {"a": 3.34, "c": 11.866}, "sites": [["Ta", "1a", 0, 0, 0], ["Nb", "1a", 0, 0, 0.3113], ["Nb", "1b", "1/3", "2/3", 0.5001], ["Nb", "1b", "1/3", "2/3", 0.8119], ["C", "1c", "2/3", "1/3", 0.4056], ["C", "1c", "2/3", "1/3", 0.9084], ["As", "1a", 0, 0, 0.656], ["As", "1b", "1/3", "2/3", 0.1548]], "relaxed_in": "r²SCAN", "starting_structure": "a calculated one from the Open Quantum Materials Database"}, "ground_state": {"method": "r²SCAN", "program": "dft", "energy_above_hull_meV_per_atom": 24, "magnetic_order": "none"}, "notes_on_the_results": {"notes": ["The free electrons' plasma energy is 5.11 eV (4.9 across c and 5.5 along c). The plasmon is given for light polarised along c, where the crystal conducts best. That polarisation's ε₁ first rises through zero at 0.77 eV, but with an ε₂ of 27 that is too damped to count as a plasmon. The lowest zero that is sharp, or has little loss, is the plasmon at 21.40 eV.", "Up to 8 eV, the mean ε₂ of the transitions between bands has a local peak of 40 at 1.1 eV. For light polarised along c, the ε₂ of the transitions between bands is already over 1 at 0.3 eV, the lowest energy that is looked at, so no onset is given. A clear window, in which it stays under 1 just above the plasmon, is looked for only where the plasmon lies under 5 eV.", "At 633 nm, by axis, ε is 2.1 + 20i across c and −8.0 + 28i along c. Depending on the polarisation, it reflects 52% across c and 65% along c, a contrast of 13 points.", "The absorption of a small sphere of it in water has no strong, clear peak between 0.5 and 5 eV, but rises to 45 μm² per μm³ by 5 eV. The sphere's plasmon needs ε₁ near −3.5 and a small ε₂.", "From 1.62 eV to 2.72 eV, ε₁ is negative for one polarisation and positive for another, and that is the widest of several such stretches. But to count as hyperbolic it has to be larger in size than ε₂ in both, and no such range is 0.05 eV wide. Within that stretch it comes nearest at 2.54 eV, where ε is 3.0 + 15i across c and −3.2 + 16i along c."]}, "run_times": {"this_property": ["r²SCAN single point with independent-particle optics (8 atoms, 676 k-points, 104 bands, k·p interpolation between the k-points): 96 s on 4 vCPUs (AMD EPYC)."]}}